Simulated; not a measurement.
{"formula": "Mo2TeSe3", "space_group": "P3m1", "property": "dielectric response", "method": {"name": "r²SCAN perturbation theory for the field, and r²SCAN+rVV10 finite displacements for the vibrations, at 0 K", "program": "dft", "known_error": "In our tests against measurements, in r²SCAN, electronic permittivities over 5, in transition metals' compounds, were typically 16% too high (12 crystals), and static ones under 20 in those compounds were 13% off (10, mostly measured at room temperature)."}, "notes": ["In our tests on crystals that have gaps under 1.5 eV and no Pb or Bi, the electronic permittivity was up to 40% off.", "The indices and the reflectance, at normal incidence, hold well below the gap and above the vibrations, and the polarisability is by Clausius and Mossotti's relation. A single permittivity is a mean over directions, and the single index and the reflectance follow from the mean electronic permittivity. The principal indices are listed lowest first, and the birefringence is their spread.", "Tensors have x along a and y in the plane of a and b, and a Born tensor is that of the atom at its site's listed position, with a row for each direction of the field. An element's sites are numbered in the structure's order.", "The listed frequencies are harmonic, at Γ and transverse, with each degenerate set given once. Stability away from Γ wasn't calculated.", "The static permittivity is for a cell that keeps its shape, so it leaves out any part from a piezoelectric strain.", "The values leave out spin–orbit coupling.", "The remaining notes are on the crystal's structure and ground state.", "Without spin–orbit coupling, a narrow gap in r²SCAN+rVV10 of a compound of Sb, Te, Hg or Tl can be too wide as well as too narrow."], "caution": "Some of these results are doubtful; see the notes after them.", "structure": {"cell": {"a": 3.362, "c": 13.361}, "sites": [["Mo", "1a", 0, 0, 0], ["Mo", "1b", "1/3", "2/3", 0.4839], ["Te", "1a", 0, 0, 0.6244], ["Se", "1a", 0, 0, 0.3624], ["Se", "1b", "1/3", "2/3", 0.1228], ["Se", "1b", "1/3", "2/3", 0.8774]], "relaxed_in": "r²SCAN+rVV10", "starting_structure": "a calculated one from the Materials Project"}, "values": {"static_permittivity": 14.4, "electronic_permittivity": 13.8, "ionic_permittivity": 0.59, "refractive_index": 3.72, "principal_refractive_indices": [2.705, 4.133, 4.133], "birefringence": 1.428, "reflectance_below_the_gap": 0.332, "electronic_polarisability_Å3_per_formula_unit": 25.3, "static_permittivity_tensor": [[17.9, 0, 0], [0, 17.9, 0], [0, 0, 7.42]], "electronic_permittivity_tensor": [[17.1, 0, 0], [0, 17.1, 0], [0, 0, 7.32]], "born_charges_e": [{"site": "Mo1", "mean": -1.34, "tensor": [[-1.55, 0, 0], [0, -1.55, 0], [0, 0, -0.92]]}, {"site": "Mo2", "mean": -1.98, "tensor": [[-2.51, 0, 0], [0, -2.51, 0], [0, 0, -0.92]]}, {"site": "Te", "mean": 1.31, "tensor": [[1.69, 0, 0], [0, 1.69, 0], [0, 0, 0.57]]}, {"site": "Se1", "mean": 0.65, "tensor": [[0.82, 0, 0], [0, 0.82, 0], [0, 0, 0.31]]}, {"site": "Se2", "mean": 0.72, "tensor": [[0.78, 0, 0], [0, 0.78, 0], [0, 0, 0.6]]}, {"site": "Se3", "mean": 0.63, "tensor": [[0.76, 0, 0], [0, 0.76, 0], [0, 0, 0.36]]}], "infrared_active_frequencies_cm-1": [25, 42, 140, 166, 204, 244, 267, 280, 328, 348], "permittivity_that_each_adds": [0.0, 0.0, 0.12, 0.0, 0.0, 0.0, 0.3, 0.13, 0.02, 0.01], "other_optical_frequencies_cm-1": [], "highest_polar_longitudinal_frequency_cm-1": 349}, "ground_state": {"method": "r²SCAN+rVV10", "program": "dft", "energy_above_hull_meV_per_atom": 21, "magnetic_order": "none"}, "notes_on_the_results": {"notes": ["The least direct gap is only 1.06 eV in r²SCAN+rVV10, whose gaps are usually too narrow, so the electronic permittivity and the figures that grow with it may be too large. In our tests r²SCAN's ε∞ was 7% above measurement in GaAs, but 29% in Cu₂O, whose band edge has d states.", "Of the 0.59 that the ions add to the mean permittivity, 0.30 comes from the vibration at 267 cm⁻¹ (kinetic energy 64% Mo and 29% Se), 0.13 from that at 280 cm⁻¹ (62% Mo and 38% Se) and 0.12 from that at 140 cm⁻¹ (50% Te and 45% Se). The polar vibrations' mean frequency, weighted by what each adds and taken over inverse squares, is 217 cm⁻¹. That leaves out those under 140 cm⁻¹, which together add under 0.01.", "The lowest optical vibration's kinetic energy is 46% Se, 35% Mo and 20% Te, and the highest one's 62% Mo and 38% Se.", "The remaining notes are on the crystal's structure and ground state.", "Learned potentials relaxed some other structures of this formula and put them higher, and DFT didn't calculate them, so one may still be lower."]}, "run_times": {"this_property": ["r²SCAN+rVV10 finite-difference Γ-point phonons with their ground state (6 atoms, 225 k-points): 2.1 min on 4 vCPUs (Intel Xeon 6975P-C).", "r²SCAN DFPT permittivity and Born charges with their ground state (6 atoms, 225 k-points, further k-points of its own for the field's response): 70 s on 4 vCPUs (Intel Xeon 6975P-C).", "Together these used 13 vCPU-minutes."]}}